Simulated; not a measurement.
{"formula": "BiMo2O7(O3)", "space_group": "P2_1/m", "property": "orbital make-up of the electronic states", "method": {"name": "r²SCAN+rVV10, with Löwdin's projections of the states", "program": "our DFT code", "known_error": "In our tests on 61 crystals, our DFT code and VASP agreed within 0.05 eV on a centre and 1 point on a share nine times in ten, but another choice of orbitals often changes a share by 10 to 60% of itself, and typically moves a centre by 0.1 eV, or by 0.3 for an early metal's d and 0.7 for a metal's p."}, "notes": ["Our DFT code projects the states on free atoms' orbitals, made orthogonal by Löwdin's method, and our own script averages over energy, so counts and shares are approximate.", "A shell's centre is the mean energy of the middle 80% of its filled states, over all its element's atoms, and its marks are the means around their 10% and 90% points. Its count includes its share of the bonds, so a formally empty shell has one too.", "What a shell has below the lowest energy that is counted, as in the 2s bands of N, O and F, is left out, so its count can be short.", "Energies are from the valence-band top, and states are counted down to −12 eV, or −17 for Bi 6s. A shell may have gaps between its marks, so its centre is a mean and needn't be a level. Weight in a distant band can pull a mark far out, and the centre too.", "The shares of the highest filled and the lowest empty state are means over any states that are degenerate with them. Those within 0.3 eV can differ, since a flatter band nearby can outweigh that state.", "The rest of the states lies in shells that aren't named, such as most elements' outer s, or in no orbital, as between the atoms. Most metals' empty p shells aren't projected on, so their neighbours' counts and shares take in part of that weight.", "These states are calculated without spin–orbit coupling, which would split Bi 6p.", "The remaining notes are on the crystal's structure and ground state.", "r²SCAN+rVV10 can choose the wrong magnetic order, or give one to a crystal that really has none."], "caution": "The crystal's structure or ground state is in some doubt; see the notes after the results.", "values": {"filled_shells": {"Bi 6s": {"electrons_per_atom": 1.8, "centre_eV": -8.51, "lower_mark_eV": -10.4, "upper_mark_eV": -1.7}, "Bi 6p": {"electrons_per_atom": 1.1, "centre_eV": -4.42, "lower_mark_eV": -7.0, "upper_mark_eV": -1.9}, "Mo 4d": {"electrons_per_atom": 3.4, "centre_eV": -4.96, "lower_mark_eV": -6.4, "upper_mark_eV": -3.3}, "O 2p": {"electrons_per_atom": 4.5, "centre_eV": -3.53, "lower_mark_eV": -7.0, "upper_mark_eV": -1.4}}, "shares_within_0.3_eV_of_the_valence_band_top_percent": {"O 2p": 98, "the rest": 1}, "shares_within_0.3_eV_of_the_conduction_band_bottom_percent": {"O 2p": 93, "Mo 4d": 2, "Bi 6p": 2, "the rest": 3}, "shares_of_the_highest_filled_state_percent": {"O 2p": 99, "the rest": 1}, "shares_of_the_lowest_empty_state_percent": {"O 2p": 88, "Mo 4d": 5, "Bi 6p": 3, "the rest": 3}, "other_spins_edge_below_the_valence_band_top_eV": 0.8, "other_spins_edge_above_the_conduction_band_bottom_eV": 0.43, "top_and_bottom_have_opposite_spins": true}, "structure": {"cell": {"a": 5.701, "b": 11.502, "c": 6.155, "beta": 115.14}, "sites": [["Bi", "2e", 0.2461, 0.25, 0.1433], ["Mo", "4f", 0.4087, 0.596, 0.2952], ["O", "2e", 0.5148, 0.25, 0.5536], ["O", "2e", 0.9468, 0.25, 0.4288], ["O", "4f", 0.0144, 0.154, 0.3453], ["O", "4f", 0.079, 0.6168, 0.1369], ["O", "4f", 0.4479, 0.0662, 0.3382], ["O", "4f", 0.4498, 0.1243, 0.8942]], "relaxed_in": "r²SCAN+rVV10", "starting_structure": "a calculated one from the Alexandria database"}, "ground_state": {"method": "r²SCAN+rVV10", "program": "our DFT code", "energy_above_hull_meV_per_atom": 133, "magnetic_order": "ferromagnetic", "kind_of_order_is_decided_in_this_method": false}, "notes_on_the_results": {"notes": ["The remaining notes are on the crystal's structure and ground state.", "The magnetic order is undecided, since the lowest states are too close to rank with confidence.", "Where a spin is spread over several atoms, as here, the gap in r²SCAN+rVV10 was typically about half of HSE06's in our tests."]}, "run_times": {"this_property": ["Our DFT code, r²SCAN+rVV10 single point with density of states (26 atoms, 75 k-points, 550-point k-mesh for the density of states, spin-polarised): 1.7 min on 16 vCPUs (AMD EPYC)."]}}